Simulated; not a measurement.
{"formula": "ZrPtSb", "space_group": "Pnma", "property": "relaxed structure and formation energy", "method": {"name": "r²SCAN", "program": "our DFT code", "known_error": "On compounds other than oxides and halides in our tests, it missed measured formation enthalpies by 0.06 eV per atom and volumes by 1.6% on average. Its competing phases and elements may have used any of our builds. Put on one zero, their energies agreed within 0.13 meV per atom in nine of ten, but about one magnetic run in fifty ended in another state."}, "notes": ["The values with spin–orbit coupling rest on a further run, with no atom moved. All the others leave it out. In our tests on six compounds, our DFT code and VASP differed by 0.01 eV per atom on average in the coupling's effect on the formation energy.", "The hull is built from a list of measured and predicted phases of these elements, in the same method. Most of those were relaxed by a learned potential and then loosely by DFT, which in a few left the potential's cell as it was.", "In our tests the cohesive energies of 22 transition metals missed by 0.4 eV per atom on average, and a compound carries its elements' errors in proportion.", "The states at the Fermi level are averaged over about 0.1 eV.", "The formation energy is relative to ω-Zr (lower in r²SCAN than its usual form), fcc Pt and rhombohedral Sb.", "Our list of phases has no other structure of this formula, so none was compared."], "structure": {"cell": {"a": 6.9, "b": 4.038, "c": 8.675}, "sites": [["Zr", "4c", -0.0016, 0.25, 0.1636], ["Pt", "4c", 0.2085, 0.25, 0.6084], ["Sb", "4c", 0.3158, 0.25, 0.9034]], "relaxed_in": "r²SCAN", "before_relaxation": {"source": "a calculated one from the Alexandria database", "space_group": "Pnma", "cell": {"a": 6.848, "b": 4.345, "c": 8.135}, "sites": [["Zr", "4c", 0.0045, 0.25, 0.1883], ["Pt", "4c", 0.1934, 0.25, 0.5907], ["Sb", "4c", 0.2923, 0.25, 0.9048]]}}, "values": {"formation_energy_eV_per_atom": -0.833, "energy_above_hull_meV_per_atom": 184, "cohesive_energy_eV_per_atom": 5.47, "band_gap_eV": 0.0, "states_at_fermi_level_per_eV_per_atom": 0.69, "unenhanced_sommerfeld_coefficient_mJ_per_K2_per_mol_of_atoms": 1.63, "density_g_per_cm3": 11.21, "volume_Å3_per_atom": 20.14, "magnetic_order": "none", "formation_energy_with_spin_orbit_eV_per_atom": -0.812, "band_gap_with_spin_orbit_eV": 0.0, "states_at_fermi_level_with_spin_orbit_per_eV_per_atom": 0.7, "dimensions_of_bonding": 3, "is_polar": false, "nearest_neighbours_Å": {"Pt–Sb": 2.66, "Zr–Pt": 2.9}, "neighbours": {"Zr": "5 Pt (2 at 2.90, 1 at 3.09 and 2 at 3.17 Å), 5 Sb (2 at 3.02, 1 at 3.15 and 2 at 3.17 Å) and 4 Zr (2 at 3.48 and 2 at 3.76 Å)", "Pt": "4 Sb (1 at 2.66, 2 at 2.70 and 1 at 2.71 Å) and 5 Zr (2 at 2.90, 1 at 3.09 and 2 at 3.17 Å)", "Sb": "4 Pt (1 at 2.66, 2 at 2.70 and 1 at 2.71 Å) and 5 Zr (2 at 3.02, 1 at 3.15 and 2 at 3.17 Å)"}, "shortest_distances_of_other_pairs_Å": {"Sb–Sb": 3.65, "Pt–Pt": 3.99}, "lowest_mixture_of_other_formulas": [{"formula": "Zr3Pt4Sb4", "space_group": "I-42m", "share_of_atoms": 0.733, "formation_energy_eV_per_atom": -1.019, "structure_is_from": "OQMD"}, {"formula": "ZrPt", "space_group": "Cmcm", "share_of_atoms": 0.133, "formation_energy_eV_per_atom": -1.207, "structure_is_from": "the Materials Project"}, {"formula": "ZrSb", "space_group": "Cmcm", "share_of_atoms": 0.133, "formation_energy_eV_per_atom": -0.814, "structure_is_from": "the Materials Project"}], "energy_above_that_mixture_meV_per_atom": 184}, "notes_on_the_results": {"notes": ["DFT reaches this structure both by itself and after a learned potential has taken the relaxation's first steps. No distortion of lower symmetry was looked for, except any that an order of spins or orbitals brings, so the crystal may be unstable against one.", "The relaxed crystal is itself among the listed phases, one built by analogy with a form of ZrPdSb.", "No lower state came from starting with parallel or opposed spins."]}, "run_times": {"relaxation_and_ground_state": ["The learned potential PET-MAD, first guess at the structure, which DFT may not use (12 atoms): 15 s on 4 vCPUs (AMD EPYC).", "Our DFT code, r²SCAN single point, 9 runs (12 atoms): from 11 s (54 k-points, spin-polarised) to 49 s (144 k-points, spin-polarised, light settings) on 4 vCPUs, summing to 5.2 min.", "Our DFT code, r²SCAN single point, 3 runs (spin-polarised, light settings): from 16 s (12 atoms, 144 k-points) to 52 s (24 atoms, 72 k-points) on 16 vCPUs (Intel Xeon), summing to 1.9 min.", "Our DFT code, r²SCAN relaxation, 2 runs (12 atoms, 6 steps): 17 s (168 k-points) and 26 s (360 k-points) on 16 vCPUs (Intel Xeon).", "Our DFT code, r²SCAN relaxation (12 atoms, 60 k-points, 8 steps): 54 s on 4 vCPUs (Intel Xeon).", "Our DFT code, r²SCAN single point with band energies (12 atoms, 200 k-points, bands at 186 k-points): 21 s on 16 vCPUs (Intel Xeon).", "Our DFT code, r²SCAN single point with density of states (12 atoms, 108 k-points, 864-point k-mesh for the density of states): 15 s on 16 vCPUs (Intel Xeon).", "Our DFT code, r²SCAN+SOC single point with density of states (12 atoms, 108 k-points, 864-point k-mesh for the density of states): 42 s on 16 vCPUs (Intel Xeon).", "Together these used 88 vCPU-minutes."]}}